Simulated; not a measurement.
{"formula": "Mo3B2", "space_group": "Immm", "property": "electric field gradients and quadrupole couplings", "method": {"name": "r²SCAN", "program": "dft", "known_error": "In our tests on 74 crystals, 83 quadrupole couplings of various elements lay typically 10% from the measured ones, and within 25% four times in five, though small ones can be far off."}, "notes": ["The gradients are for atoms at rest. Vzz is the tensor's principal value of largest size. A coupling is the size of eQVzz/h, for the isotope's tabulated quadrupole moment Q (Stone, IAEA, INDC(NDS)-0833, 2021). A site's number counts its element's sites in the structure's order."], "caution": "Some of these results are doubtful; see the notes after them.", "structure": {"cell": {"a": 3.125, "b": 4.932, "c": 7.509}, "sites": [["Mo", "2a", 0, 0, 0], ["Mo", "4j", 0.5, 0, 0.2997], ["B", "4h", 0, 0.1773, 0.5]], "relaxed_in": "r²SCAN", "starting_structure": "a calculated one from the Alexandria database"}, "values": {"sites": {"Mo1": {"Vzz_1e21_V_per_m2": -5.32, "asymmetry": 0.05, "isotope": "95Mo", "quadrupole_coupling_size_MHz": 2.83, "highest_NQR_line_MHz": 0.849}, "Mo2": {"Vzz_1e21_V_per_m2": -2.85, "asymmetry": 0.32, "isotope": "95Mo", "quadrupole_coupling_size_MHz": 1.52, "highest_NQR_line_MHz": 0.446}, "B": {"Vzz_1e21_V_per_m2": 0.38, "asymmetry": 0.05, "Vzz_axis": "along c", "isotope": "11B", "quadrupole_coupling_size_MHz": 0.372, "highest_NQR_line_MHz": 0.186}}}, "ground_state": {"method": "r²SCAN", "program": "dft", "energy_above_hull_meV_per_atom": 109, "magnetic_order": "none"}, "notes_on_the_results": {"notes": ["By Löwdin's projections, B's p orbital along the axis of Vzz holds 0.89 electrons, and the two across it 0.87 each on average. These counts move charge from anions to cations, so they compare only between sites with like neighbours, and to about 0.03 electron. In our tests an imbalance of under 0.2 electron followed the gradient poorly.", "At Mo1 and Mo2, a coarser mesh of k-points may change the gradient by up to a quarter, or by 0.04 × 10²¹ V/m² where it is small.", "The remaining notes are on the crystal's structure and ground state.", "Another structure of this formula, one from the Materials Project in space group P4/mbm, lies 87 meV per atom below the crystal."]}, "run_times": {"this_property": ["r²SCAN single point with electric field gradients (5 atoms, 6,912 k-points): 9 s on 16 vCPUs (AMD EPYC).", "r²SCAN single point with electric field gradients (5 atoms, 3,200 k-points): 15 s on 4 vCPUs (AMD EPYC).", "r²SCAN single point (5 atoms, 1,536 k-points): 9 s on 4 vCPUs (AMD EPYC).", "Together these used 4.0 vCPU-minutes."]}}